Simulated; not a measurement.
{"formula": "Bi3S4", "space_group": "C2/m", "property": "optical response and colour of a metal", "method": {"name": "r²SCAN+rVV10", "program": "dft", "known_error": "In our tests on 21 metals, its reflectance near 633 nm missed the measured one by 4 percentage points in the median, but by 19 to 28 in copper, TiN and AuAl₂, and in an earlier test by 38 in VN."}, "notes": ["The spectrum is that of independent particles, without local fields or spin–orbit coupling. The free electrons' damping isn't calculated, but taken as 0.1 eV. The transitions between bands are smeared by 0.1 eV, and their lifetimes, which would smooth peaks and dips, are left out.", "A reflectance is a flat surface's at normal incidence, and the colour is that of its mirror reflection in daylight. They and ε are means over polarisations. The film is free-standing and has that mean ε, and the sunlight is AM1.5G. The sphere is far smaller than the wavelength, and a value for a range is a mean over photon energy.", "The lowest plasmon is taken as the first energy at which ε₁ rises through zero with an ε₂ under 2, or under 5 if that zero is sharp. The strongest peak of energy loss can lie far higher. Over 8 eV ε₁ often grazes zero, so the plasmon can be many eV wide, and another zero could have counted. Its energy hasn't been tested against measurement."], "values": {"unscreened_plasma_energy_of_free_electrons_eV": 2.72, "least_unscreened_plasma_energy_over_polarisations_eV": 1.38, "polarisation_of_plasmon_and_onset": "in the direction in which the crystal conducts best", "lowest_plasmon_eV": 17.08, "interband_onset_eV": null, "reflectance_percent": {"450 nm": 44, "550 nm": 38, "633 nm": 37, "650 nm": 36}, "permittivity_at_633_nm": {"ε1": 13, "ε2": 7.4}, "interband_ε2": {"0.5 eV": 8.2, "0.75 eV": 11, "1 eV": 9.7, "1.25 eV": 6.3, "1.5 eV": 4.9, "2 eV": 7.5, "3 eV": 17, "5 eV": 9.3}, "colour_CIELAB": {"L*": 69, "a*": 1, "b*": -6, "C*": 6}, "sunlight_absorbed_by_an_opaque_piece_percent": 61, "daylight_through_a_10_nm_film_percent": 40, "width_of_hyperbolic_range_eV": 0.15, "absorption_of_a_small_sphere_in_water_um2_per_um3": {"400 to 700 nm": 7.3, "700 to 1350 nm": 5.5}, "mean_interband_ε2_from_800_to_2500_nm": 8.6}, "structure": {"cell": {"a": 14.834, "b": 3.961, "c": 7.173, "beta": 113.12}, "sites": [["Bi", "2a", 0, 0, 0], ["Bi", "4i", 0.2736, 0, 0.2846], ["S", "4i", 0.1274, 0, 0.4507], ["S", "4i", 0.3691, 0, 0.0125]], "relaxed_in": "r²SCAN+rVV10", "starting_structure": "a calculated one from the Alexandria database"}, "ground_state": {"method": "r²SCAN+rVV10", "program": "dft", "energy_above_hull_meV_per_atom": 141, "magnetic_order": "none"}, "notes_on_the_results": {"notes": ["The free electrons' plasma energy is 2.72 eV (3.3 along b, 3.0 at 51° from c and 1.4 at 28° from a). The plasmon is given for light polarised in the direction in which the crystal conducts best. That polarisation's ε₁ first rises through zero at 1.06 eV, but with an ε₂ of 3.9 that is too damped to count as a plasmon. With such a loss a zero counts only if its width is under a fifth of its energy, and this one's width is 0.31 eV. The lowest zero that is sharp, or has little loss, is the plasmon at 17.08 eV.", "Up to 8 eV, the mean ε₂ of the transitions between bands has local peaks of 14 at 0.8 eV and 18 at 3.6 eV. For light polarised in the direction in which the crystal conducts best, the ε₂ of the transitions between bands is already over 1 at 0.3 eV, the lowest energy that is looked at, so no onset is given. A clear window, in which it stays under 1 just above the plasmon, is looked for only where the plasmon lies under 5 eV.", "At 633 nm, by axis, ε is 9.4 + 14i at 40° from c, 12 + 3.8i along b and 17 + 4.2i at 17° from a. Depending on the polarisation, the reflectance runs from 32 to 43%, a contrast of 11 points.", "Between 0.5 and 5 eV, a small sphere of it in water absorbs with its most prominent peak at 0.98 eV, where its cross-section for each volume is 8.9 μm² per μm³ and ε is −2.3 + 4.6i for the polarisation that absorbs most. By 5 eV that cross-section has risen further, to 56. The sphere's plasmon needs ε₁ near −3.5 and a small ε₂.", "From 0.44 eV to 0.59 eV the crystal is hyperbolic: ε₁ is negative for one polarisation and positive for another, and in both larger in size than ε₂. The loss matters least at 0.51 eV, where ε is −25 + 16i along b and 8.0 + 5.4i at 29° from c. Its lower end is set by the positive ε₁, and just beyond it ε is 6.3 + 6.3i at 27° from a. Its upper end is set by the negative ε₁, and just beyond it ε is −16 + 16i along b.", "The remaining notes are on the crystal's structure and ground state.", "Another structure of this formula, one built by analogy with a form of Bi₃Se₄, in space group R-3m, lies 28 meV per atom below the crystal.", "Spin–orbit coupling takes the ground state's density of states at the Fermi level from 0.29 to 0.42 per eV per atom."]}, "run_times": {"this_property": ["r²SCAN+rVV10 single point with independent-particle optics (7 atoms, 384 k-points, 89 bands, k·p interpolation between the k-points): 28 s on 16 vCPUs (AMD EPYC)."]}}